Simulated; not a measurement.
{"formula": "RbKAgCl3", "space_group": "P2_1/m", "property": "electric field gradients and quadrupole couplings", "method": {"name": "r²SCAN+rVV10", "program": "dft", "known_error": "In our tests on 74 crystals, 83 quadrupole couplings of various elements lay typically 10% from the measured ones, and within 25% four times in five, though small ones can be far off."}, "notes": ["The gradients are for atoms at rest. Vzz is the tensor's principal value of largest size. A coupling is the size of eQVzz/h, for the isotope's tabulated quadrupole moment Q (Stone, IAEA, INDC(NDS)-0833, 2021). A site's number counts its element's sites in the structure's order.", "The remaining notes are on the crystal's structure and ground state.", "r²SCAN+rVV10 puts Cu's and Ag's filled d levels too high, so such a compound's gap is typically 1 to 2 eV too narrow, and can close."], "caution": "Some of these results are doubtful; see the notes after them.", "values": {"sites": {"Rb": {"Vzz_1e21_V_per_m2": 2.94, "asymmetry": 0.37, "isotope": "87Rb", "quadrupole_coupling_size_MHz": 9.49, "highest_NQR_line_MHz": 4.85}, "K": {"Vzz_1e21_V_per_m2": 0.43, "asymmetry": 0.98, "isotope": "39K", "quadrupole_coupling_size_MHz": 0.625, "highest_NQR_line_MHz": 0.359}, "Ag": {"Vzz_1e21_V_per_m2": -3.85, "asymmetry": 0.79}, "Cl1": {"Vzz_1e21_V_per_m2": 7.56, "asymmetry": 0.04, "Vzz_axis": "along c (towards a neighbouring Ag)", "isotope": "35Cl", "quadrupole_coupling_size_MHz": 14.9, "highest_NQR_line_MHz": 7.47}, "Cl2": {"Vzz_1e21_V_per_m2": 0.78, "asymmetry": 0.44, "Vzz_axis": "at 47° to its shortest bond (to K)", "isotope": "35Cl", "quadrupole_coupling_size_MHz": 1.54, "highest_NQR_line_MHz": 0.792}, "Cl3": {"Vzz_1e21_V_per_m2": -6.89, "asymmetry": 0.19, "Vzz_axis": "at 75° to its shortest bond (to Ag)", "isotope": "35Cl", "quadrupole_coupling_size_MHz": 13.6, "highest_NQR_line_MHz": 6.84}}}, "structure": {"cell": {"a": 9.231, "b": 4.307, "c": 9.567, "beta": 102.41}, "sites": [["Rb", "2e", 0.1857, 0.25, 0.2131], ["K", "2e", 0.6541, 0.25, 0.1576], ["Ag", "2e", 0.0898, 0.25, 0.587], ["Cl", "2e", 0.0985, 0.25, 0.8529], ["Cl", "2e", 0.5738, 0.25, 0.832], ["Cl", "2e", 0.7913, 0.25, 0.4958]], "relaxed_in": "r²SCAN+rVV10", "starting_structure": "a calculated one from the Alexandria database"}, "ground_state": {"method": "r²SCAN+rVV10", "program": "dft", "energy_above_hull_meV_per_atom": 47, "magnetic_order": "none"}, "notes_on_the_results": {"notes": ["By Löwdin's projections, Cl1's p orbital along the axis of Vzz holds 1.84 electrons, and the two across it 1.95 each on average; Cl2's p orbital along the axis of Vzz holds 1.93 electrons, and the two across it 1.94 each on average; Cl3's p orbital along the axis of Vzz holds 1.93 electrons, and the two across it 1.85 each on average. These counts move charge from anions to cations, so they compare only between sites with like neighbours, and to about 0.03 electron. In our tests an imbalance of under 0.2 electron followed the gradient poorly.", "Where the asymmetry is near 1, Vzz's sign and axis say little."]}, "run_times": {"this_property": ["r²SCAN+rVV10 single point with electric field gradients (12 atoms, 100 k-points): 11 s on 16 vCPUs (Intel Xeon).", "r²SCAN+rVV10 single point (12 atoms, 100 k-points): 13 s on 16 vCPUs (Intel Xeon).", "Together these used 6.4 vCPU-minutes."]}}